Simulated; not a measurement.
{"formula": "Y2FeCo2", "space_group": "Immm", "property": "magnetic ground state among collinear orders", "method": {"name": "r²SCAN", "program": "dft", "known_error": "On metals of V to Ni other than oxides and halides in our tests, it told rightly whether a magnet has a net moment or is an antiferromagnet in 82 of 96, made strong magnets' net moments 14% too large on average, and gave moments to 13 of 22 that have no magnetic order. Its competing phases and elements may have used any of our builds. Put on one zero, their energies agreed within 0.13 meV per atom in nine of ten, but about one magnetic run in fifty ended in another state."}, "notes": ["The moments are spins alone, and a site's is that within a sphere whose radius is about 0.4 of its atom's shortest bond.", "r²SCAN puts the magnetic metals Cr, Fe and Co too low in energy beside many of their compounds, so one that has been made can seem unstable, most of all where that element is among its competing phases.", "Plain r²SCAN's moments in the antiferromagnetic metals that we tested were about right where the measured ones are large, but 1 to 2 μB too high where those are about 2 μB or less. Plain r²SCAN also gives moments, small or large, to many metals that have no magnetic order."], "caution": "Some of these results are doubtful; see the notes after them.", "values": {"magnetic_order": "antiferromagnetic", "kind_of_order_is_decided_in_this_method": true, "net_moment_μB_per_formula_unit": 0.0, "site_moments_μB": {"Y": [0.08, -0.08], "Fe": [2.78, -2.78], "Co": [1.5, -1.5]}, "list_of_orders": [{"order": "the ground state's order (spins opposed in none of the Co–Fe pairs at 2.41 Å, none of the Co–Co pairs at 2.44 Å and all of the Co–Fe pairs at 4.59 Å)", "energy_meV_per_magnetic_atom": -33}, {"order": "parallel spins", "energy_meV_per_magnetic_atom": 0}, {"order": "spins opposed in none of the Co–Fe pairs at 2.41 Å, all of the Co–Co pairs at 2.44 Å and half of the Co–Fe pairs at 4.59 Å", "energy_meV_per_magnetic_atom": 50}]}, "structure": {"cell": {"a": 4.019, "b": 5.198, "c": 8.656}, "sites": [["Y", "4i", 0, 0, 0.2995], ["Fe", "2b", 0, 0.5, 0.5], ["Co", "4g", 0, 0.2677, 0]], "relaxed_in": "r²SCAN", "starting_structure": "a calculated one from the Alexandria database"}, "ground_state": {"method": "r²SCAN", "program": "dft", "energy_above_hull_meV_per_atom": 56}, "notes_on_the_results": {"notes": ["By their coarse meshes of k-points, the list's energies can be several meV off.", "Spins are parallel out to 4.30 Å, and opposed in all of the Co–Fe pairs at 4.49 Å and in none of the Co–Co pairs at 4.69 Å. The spins form alternating (001) layers, 4.3 Å apart.", "This is the lowest state found from 12 collinear starts. The list's distances and energies, per Fe or Co atom, are from rougher runs with fewer k-points, on the structure relaxed from parallel spins. With the two compared states relaxed and with the full k-points, this state lies 39 meV per Fe or Co atom below parallel spins. The list leaves out further states, from +116 up."]}}